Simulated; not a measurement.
{"formula": "Rb2Y2UTe6", "space_group": "C2/m", "property": "effective masses", "method": {"name": "r²SCAN+rVV10 without spin–orbit coupling or phonons, as the bare bands' conductivity masses, averaged over each edge's carriers at 300 K", "program": "The DFT code and BoltzTraP2 26.3.1"}, "notes": ["A carrier's mass is the harmonic mean over directions.", "The distance to the next band is the least at one k-point, among the states within 0.1 eV of the edge.", "The masses are averaged over magnetic domains.", "The moments are held in their order, which a real crystal may have lost at 300 K. Another order, even of nearly the same energy, can halve or double a heavy mass.", "Values are capped at 50 mₑ. A heavier mass is only rough, and the interpolation's noise can make it far too light.", "In reality an actinide's 5f bands are much changed by spin–orbit coupling and by correlation, which are left out, so the figures for any edge that is made of them are only a rough guide.", "The remaining notes are on the crystal's structure and ground state.", "A partly filled 5f shell has several states in r²SCAN, and a calculation can end in one that is up to 0.1 eV per atom above the lowest, with another gap and another ranking of the magnetic orders.", "The ground state's moments on uranium are the spins alone, without the orbital moments that spin–orbit coupling brings. The real moments on uranium, and their order, may be quite different, or they may vanish.", "With moments on an open 5f shell, the gap in r²SCAN+rVV10 was typically one to two thirds of HSE06's in our tests, both without spin–orbit coupling, which may narrow them.", "With spin–orbit coupling a gap in r²SCAN+rVV10 is usually too narrow, so it needn't be nearer the real one than the gap without.", "r²SCAN+rVV10 can choose the wrong magnetic order, or give one to a crystal that really has none."], "caution": "Some of these results are doubtful; see the notes after them.", "structure": {"cell": {"a": 7.632, "b": 13.227, "c": 9.017, "beta": 106.51}, "sites": [["Rb", "4g", 0, 0.1668, 0], ["Y", "4h", 0, 0.3322, 0.5], ["U", "2c", 0, 0, 0.5], ["Te", "4i", 0.266, 0, 0.2992], ["Te", "8j", 0.2354, 0.1645, 0.7025]], "relaxed_in": "r²SCAN+rVV10", "starting_structure": "a calculated one from the Alexandria database"}, "values": {"electron_mass_mₑ": 5.1, "electron_masses_by_direction_mₑ": {"along a": 3.1, "along b": 3.8, "normal to the ab plane": "over 50"}, "electron_density_of_states_mass_mₑ": 6.1, "effective_density_of_conduction_states_at_300_K_per_cm3": 3.8e+20, "distance_to_the_next_conduction_band_of_its_spin_eV": 0.02, "hole_mass_mₑ": 8.9, "hole_masses_by_direction_mₑ": {"along b": 5.3, "at 4° from the normal to the bc plane": 9.2, "at 4° from c": 24}, "hole_density_of_states_mass_mₑ": 9.9, "effective_density_of_valence_states_at_300_K_per_cm3": 7.8e+20, "distance_to_the_next_valence_band_of_its_spin_eV": 0.0}, "ground_state": {"method": "r²SCAN+rVV10", "program": "dft", "energy_above_hull_meV_per_atom": 34, "magnetic_order": "antiferromagnetic"}, "notes_on_the_results": {"notes": ["Electrons: 3.10 mₑ along a, 3.84 along b and 300 normal to the ab plane, with a harmonic mean of 5.11. Their density-of-states mass, with all bands and valleys, is 6.10 mₑ. At the edge's own wavevector, the next band of its spin lies 0.06 eV higher. Among the states within 0.1 eV of the edge, that vertical distance falls to about 0.02 eV.", "HSE06 puts a band edge in another valley, so the masses may differ from these.", "The gap of these bands, 0.78 eV, is well under HSE06's, 1.93, so their edges may be other states than the real ones, or have other shapes.", "The magnetic cell is twice as large as the crystal's primitive cell. That folds the bands, so the next band can be the same one, brought from another wavevector.", "A check of the slopes at some points suggests that the interpolation makes the holes about 12% too heavy.", "The remaining notes are on the crystal's structure and ground state.", "The ground state's band edges weren't searched for again with spin–orbit coupling, so its gap with that may be too wide."], "on_the_method": {"known_error": "We have no test on magnets or on bands as narrow as its electrons' and holes', whose masses depend strongly on the functional, and whose real carriers often hop as small polarons."}}, "run_times": {"this_property": ["r²SCAN+rVV10 single point with band energies, 5 runs (22 atoms, 48 k-points, spin-polarised): from 2.5 min (bands at 36 k-points) to 8.2 min (bands at 247 k-points) on 16 vCPUs (Intel Xeon), summing to 28 min.", "BoltzTraP2, band interpolation and Boltzmann transport (22 atoms, 12 bands, 338 irreducible k-points): 4 s on 4 vCPUs (AMD EPYC).", "Together these used 7.4 vCPU-hours."]}}